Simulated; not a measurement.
{"formula": "C14H9Cu2N5S2", "space_group": "P-1", "property": "effective masses", "method": {"name": "r²SCAN+rVV10 without spin–orbit coupling or phonons, as the bare bands' conductivity masses, averaged over each edge's carriers at 300 K", "program": "The DFT code and BoltzTraP2 26.3.1"}, "notes": ["A carrier's mass is the harmonic mean over directions.", "The distance to the next band is the least at one k-point, among the states within 0.1 eV of the edge.", "Values are capped at 50 mₑ. A heavier mass is only rough, and the interpolation's noise can make it far too light.", "Coordinates of k are in the reciprocal axes of the conventional cell.", "The remaining notes are on the crystal's structure and ground state.", "r²SCAN+rVV10 puts Cu's and Ag's filled d levels too high, so such a compound's gap is typically 0.6 to 1.1 eV too narrow, and can close."], "caution": "Some of these results are doubtful; see the notes after them.", "structure": {"cell": {"a": 8.702, "b": 8.656, "c": 9.191, "alpha": 82.03, "beta": 89.35, "gamma": 84.2}, "sites": [["Cu", "2i", 0.0414, 0.3605, 0.2803], ["Cu", "2i", 0.3473, 0.3199, 0.6749], ["C", "2i", 0.049, 0.8413, 0.4529], ["C", "2i", 0.1239, 0.3639, 0.9603], ["C", "2i", 0.1498, 0.91, 0.3521], ["C", "2i", 0.1779, 0.8591, 0.9714], ["C", "2i", 0.2136, 0.9867, 0.8735], ["C", "2i", 0.2465, 0.7457, 0.615], ["C", "2i", 0.2902, 0.7357, 0.0222], ["C", "2i", 0.3073, 0.8935, 0.385], ["C", "2i", 0.3547, 0.8097, 0.5205], ["C", "2i", 0.3658, 0.9884, 0.8253], ["C", "2i", 0.3827, 0.4832, 0.3601], ["C", "2i", 0.4203, 0.962, 0.2851], ["C", "2i", 0.4427, 0.7361, 0.9764], ["C", "2i", 0.4777, 0.8644, 0.8772], ["N", "2i", 0.0946, 0.7596, 0.5831], ["N", "2i", 0.1227, 0.3378, 0.0894], ["N", "2i", 0.3883, 0.0988, 0.1934], ["N", "2i", 0.4324, 0.0954, 0.7247], ["N", "2i", 0.4884, 0.5479, 0.3132], ["H", "2i", 0.0739, 0.148, 0.5706], ["H", "2i", 0.0602, 0.8527, 0.009], ["H", "2i", 0.1055, 0.974, 0.249], ["H", "2i", 0.1278, 0.0822, 0.8338], ["H", "2i", 0.2567, 0.6384, 0.0992], ["H", "2i", 0.2809, 0.6802, 0.7206], ["H", "2i", 0.2863, 0.1683, 0.185], ["H", "2i", 0.4753, 0.796, 0.5521], ["H", "2i", 0.4704, 0.3584, -0.0165], ["S", "2i", 0.1174, 0.3969, 0.7805], ["S", "2i", 0.2406, 0.3903, 0.4371]], "relaxed_in": "r²SCAN+rVV10", "starting_structure": "a measured one from the Crystallography Open Database"}, "values": {"electron_mass_mₑ": 11, "electron_masses_by_direction_mₑ": {"at 17° from [11−1]": 5.3, "at 18° from [1−10]": 18, "at 15° from [111]": 31}, "electron_mass_within_layers_mₑ": 9.9, "electron_density_of_states_mass_mₑ": 10, "effective_density_of_conduction_states_at_300_K_per_cm3": 8e+20, "conduction_bottom_at": "near k = (0, 0.2, 0.2)", "distance_to_the_next_conduction_band_eV": 0.01, "hole_mass_mₑ": 2.9, "hole_masses_by_direction_mₑ": {"at 4° from [101]": 1.8, "along [10−1]": 2.1, "normal to the ac plane": "over 50"}, "hole_mass_within_layers_mₑ": 1.9, "hole_density_of_states_mass_mₑ": 4.3, "effective_density_of_valence_states_at_300_K_per_cm3": 2.3e+20, "valence_top_at": "zone-boundary point k = (0.5, 0, −0.5)", "distance_to_the_next_valence_band_eV": 0.2}, "ground_state": {"method": "r²SCAN+rVV10", "program": "dft", "energy_above_hull_meV_per_atom": 213, "magnetic_order": "none"}, "notes_on_the_results": {"notes": ["Holes, whose edge lies at the zone-boundary point k = (0.5, 0, −0.5): 1.77 mₑ at 4° from [101], 2.12 along [10−1] and 85 normal to the ac plane, with a harmonic mean of 2.86. Within the layers the mass runs from 1.77 mₑ at 4° from [101] to 2.12 along [10−1], with a harmonic mean of 1.93. Their density-of-states mass, with all bands and valleys, is 4.32 mₑ. At the edge's own wavevector, the next band lies 0.35 eV lower. Among the states within 0.1 eV of the edge, that vertical distance falls to about 0.20 eV.", "The gap of these bands, 1.23 eV, is well under HSE06's with spin–orbit coupling, 2.20, so their edges may be other states than the real ones, or have other shapes.", "The remaining notes are on the crystal's structure and ground state.", "Its volume ends 6% smaller than in the measured structure from which it began. The calculation leaves out thermal and zero-point expansion."], "on_the_method": {"known_error": "We have no test on bands as narrow as its electrons', whose masses depend strongly on the functional, and whose real carriers often hop as small polarons."}}, "run_times": {"this_property": ["r²SCAN+rVV10 single point with band energies, 6 runs (64 atoms, 16 k-points): from 17 s (bands at 2 k-points) to 1.8 min (bands at 276 k-points) on 16 vCPUs (AMD EPYC), summing to 6.5 min.", "BoltzTraP2, band interpolation and Boltzmann transport (64 atoms, 5 bands, 584 irreducible k-points): 5 s on 4 vCPUs (AMD EPYC).", "Together these used 1.7 vCPU-hours."]}}